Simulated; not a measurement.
{"material": "amorphous SiO₂/largely crystalline HfO₂ with an oxide layer of 50% Pr and 50% Zr", "family": "dipole layers between amorphous silica and largely crystalline hafnia", "design": {"dopant": "Zr", "codopant": "Pr", "share": 50}, "added_cations_1e14_per_cm2": {"Pr": 3.63, "Zr": 3.63}, "method": "Learned potentials made this structure. NEP89 quenched the two films, and PET-MAD relaxed them, and then, with every mass set to 25 u, melted the middle of the stack at 5000 K, held it at 3200 K for 4.5 ps, cooled it to 1400 K in 9 ps and then to 100 K, and relaxed it. r²SCAN in our DFT code at 500 eV (PAW, Γ point, dipole correction) then relaxed it for up to 12 steps, towards 0.12 eV/Å. Atoms tagged 0 stayed where the potentials put them, and those tagged 2 moved as one body. The undoped stacks' and crystalline oxides' values were calculated beforehand in our DFT code, with the same PAW files. A threshold shift is the vacuum step of a blank, which is the same stack with a layer of HfO₂, less this stack's. The learned potential is poor for open 4f shells, so it melted La in place of Pr, and only the DFT relaxation tells the two apart. There Pr is trivalent, with its 4f electrons held in the core, so their levels are left out of the gap.", "check_against_measurements": "This method missed its check: for six elements, differences between mean shifts were 0.32 V off, where 0.25 was allowed and predicting no change gives 0.44. That supports a large change's direction, and not its size. The other quantities are unchecked. No measured shift was compared for Pr. No measured shift was compared for Zr.", "limits": "There is no silicon channel, gate metal or fixed charge, and the layer was put at the interface by hand. The potentials have no explicit long-range electrostatics. PET-MAD's energies favour large dipoles more than r²SCAN's do, so it probably exaggerates differences between layers. The slab's free faces can set its gap. The melt's height is fixed by an assumed volume for each oxide, which the added thickness mostly repeats.", "note": "This is one small glass. Its step scatters from glass to glass by 0.6 to 1.2 V, depending on the layer, so only the mean of many is a prediction. A state's shares are as our DFT code divides it among the atoms, and another division would give other shares.", "caution": "Some of these results are doubtful; see the notes after them.", "zero_of_the_shifts": "The blank only adds HfO₂ to HfO₂, which should shift nothing, yet its vacuum step lies 0.26 ± 0.05 V from that of the stack with no layer, for an unknown cause. So the zero of these shifts is unsure by about that much, and those from the blank were mostly more negative than the measured ones.", "threshold_shift_of_all_cells_V": {"mean": -0.477, "standard_error": 0.066, "cells": 127, "mean_from_the_stack_with_no_layer": -0.214}, "r2SCAN": {"vacuum_step_hafnia_less_silica_eV": -0.639, "slab_gap_eV": 4.173, "highest_filled_state_shares": {"O": 0.95, "Si": 0.0, "Hf": 0.03, "Pr": 0.01, "Zr": 0.01}, "lowest_empty_state_shares": {"O": 0.35, "Si": 0.02, "Hf": 0.09, "Pr": 0.03, "Zr": 0.51}, "threshold_shift_V": -1.216, "largest_force_left_eV_per_angstrom": 0.077, "dopants": {"Pr": {"effective_coordination_number": 5.33, "oxygen_bond_angstrom": 2.422, "share_of_its_oxygens_on_Si": 0.24, "share_of_its_oxygens_on_Hf": 0.65}, "Zr": {"effective_coordination_number": 5.51, "oxygen_bond_angstrom": 2.081, "share_of_its_oxygens_on_Si": 0.18, "share_of_its_oxygens_on_Hf": 0.73}}, "Si_O_Si_bridges": 44, "oxygens_on_one_Si": 8, "O_O_bonds": 0}, "structure_from_the_learned_potentials": {"cell_angstrom": [10.5, 10.5, 29.0], "elements": "O O O O O O O O O O Si O O Si O Si O Si Si Si O O Si O Si Si O O O O O O O O O Si Si Si Si O O O O Si Si Si Si O O O O O O Si O Si Si Si O Si Si O O O Si O O O O O O O Hf O O Hf O O O Hf Hf O Hf O Hf Hf Hf Hf O Hf O O Hf O O O Hf Hf Hf O O O O O O O O O O O O Hf Hf O Hf Hf O O O Hf O O Hf O O O O O Hf O O O O O O Hf O O Hf O O O O Hf O O O Pr O Zr Zr O O O O Zr Pr Pr Zr O O O O Pr O O", "tags": "0000001010011001100101110011100000010111111100110101001010111010101111111112112222111122112121221122222111122212112212111111212121221221221122221111111111111111111111", "positions_angstrom": [[5.554, 1.892, 6.141], [6.562, 4.452, 5.632], [10.26, 9.547, 7.578], [0.335, 1.472, 8.697], [4.855, 10.169, 7.505], [3.696, 0.195, 5.164], [9.798, 4.664, 11.341], [0.95, 10.071, 5.251], [2.111, 5.385, 12.69], [6.982, 8.707, 7.606], [5.445, 3.518, 6.435], [3.856, 10.288, 14.465], [4.7, 1.393, 11.482], [2.313, 3.588, 6.068], [0.058, 5.784, 7.843], [3.403, 7.562, 9.471], [3.71, 3.837, 11.296], [0.138, 5.9, 6.229], [1.889, 1.726, 8.3], [5.636, 4.592, 13.974], [4.656, 7.613, 8.41], [2.033, 7.199, 8.692], [3.635, 9.58, 13.029], [8.111, 3.739, 9.414], [2.177, 0.62, 5.624], [10.296, 10.442, 8.906], [7.429, 3.995, 11.879], [2.794, 2.542, 13.396], [7.133, 0.581, 11.612], [8.821, 9.131, 5.547], [3.919, 3.954, 5.977], [5.776, 3.847, 8.025], [0.394, 7.495, 5.879], [2.238, 0.575, 7.233], [6.264, 9.827, 5.365], [5.663, 0.064, 11.227], [7.304, 8.705, 5.992], [4.093, 2.648, 12.371], [0.862, 6.182, 9.181], [10.249, 6.962, 12.811], [8.939, 10.488, 9.802], [6.245, 5.506, 10.065], [3.302, 9.085, 9.999], [2.771, 5.164, 11.209], [7.601, 5.665, 6.075], [6.919, 4.729, 8.829], [8.723, 0.48, 11.348], [5.096, 9.492, 12.306], [7.612, 5.646, 7.697], [3.597, 6.49, 10.677], [9.173, 5.46, 5.628], [9.189, 2.099, 11.401], [2.057, 3.175, 7.616], [10.387, 9.056, 6.035], [0.865, 9.833, 9.986], [5.102, 0.3, 6.021], [6.778, 5.499, 11.601], [5.566, 8.991, 8.371], [1.632, 5.004, 10.024], [2.335, 10.308, 10.446], [8.687, 3.561, 10.918], [7.103, 7.134, 5.538], [5.644, 5.676, 12.716], [1.957, 2.213, 5.202], [9.6, 6.296, 11.516], [1.336, 4.87, 5.718], [5.829, 9.759, 9.809], [7.995, 6.57, 11.637], [5.349, 3.105, 13.331], [10.282, 6.897, 10.169], [2.662, 1.236, 9.672], [9.402, 10.207, 12.575], [4.909, 2.786, 18.202], [1.467, 4.5, 19.677], [8.381, 6.974, 20.159], [1.331, 7.27, 22.303], [8.326, 1.672, 20.171], [10.0, 4.354, 18.054], [8.331, 5.905, 23.779], [10.081, 4.605, 23.408], [4.834, 2.021, 22.306], [4.834, 5.902, 23.775], [10.032, 5.682, 19.69], [10.118, 1.745, 18.214], [3.642, 5.975, 16.427], [10.068, 0.368, 19.717], [6.579, 9.854, 23.405], [6.584, 4.609, 23.406], [8.35, 4.403, 19.924], [6.549, 0.239, 19.722], [6.58, 8.381, 22.013], [3.64, 4.492, 17.795], [1.33, 2.019, 22.307], [1.215, 7.024, 20.204], [1.33, 8.71, 23.828], [8.329, 0.652, 23.783], [4.588, 8.326, 18.431], [1.167, 3.038, 18.308], [10.079, 9.856, 23.406], [3.082, 3.131, 22.022], [10.081, 3.131, 22.02], [8.328, 8.711, 23.825], [4.835, 3.462, 23.833], [4.744, 7.599, 16.526], [2.916, 9.538, 18.009], [4.89, 4.426, 19.994], [10.304, 4.257, 14.369], [4.828, 0.652, 23.778], [10.081, 8.381, 22.016], [3.081, 8.382, 22.016], [2.847, 1.813, 18.235], [8.331, 7.269, 22.301], [3.254, 5.477, 19.733], [0.699, 8.757, 14.901], [4.83, 7.27, 22.302], [3.082, 4.605, 23.408], [1.268, 1.782, 20.176], [1.332, 5.901, 23.776], [6.7, 1.455, 18.127], [6.692, 5.537, 19.621], [1.341, 9.72, 20.065], [4.662, 1.712, 16.483], [1.248, 8.291, 18.629], [6.536, 4.055, 18.113], [8.332, 3.462, 23.833], [0.019, 1.003, 15.011], [10.078, 5.853, 21.821], [8.433, 8.81, 16.114], [8.331, 2.019, 22.308], [4.825, 1.733, 20.02], [1.33, 3.459, 23.836], [3.074, 0.604, 21.822], [4.911, 6.988, 19.944], [3.081, 5.854, 21.822], [10.077, 0.603, 21.823], [2.993, 0.446, 19.731], [4.831, 8.71, 23.829], [6.578, 0.604, 21.822], [9.505, 9.906, 14.631], [4.696, 9.748, 19.924], [1.328, 0.651, 23.78], [6.583, 5.854, 21.818], [6.584, 3.132, 22.019], [3.08, 9.857, 23.406], [8.313, 9.697, 19.724], [2.54, 10.379, 12.061], [8.439, 3.158, 16.383], [6.02, 10.466, 15.909], [7.076, 4.666, 14.671], [1.417, 7.274, 13.849], [8.396, 8.352, 18.105], [10.25, 9.535, 18.11], [10.138, 6.991, 18.074], [4.37, 4.907, 14.923], [1.901, 5.994, 15.389], [1.706, 4.032, 14.427], [8.704, 5.43, 16.224], [8.579, 2.622, 14.21], [8.302, 2.908, 18.408], [3.059, 8.09, 13.209], [7.745, 0.559, 14.697], [2.872, 6.921, 18.215], [7.318, 6.556, 17.882], [2.321, 0.841, 15.858], [1.689, 3.136, 16.244], [6.383, 9.268, 18.09]]}, "structure_after_r2SCAN": {"cell_angstrom": [10.5, 10.5, 29.0], "elements": "O O O O O O O O O O Si O O Si O Si O Si Si Si O O Si O Si Si O O O O O O O O O Si Si Si Si O O O O Si Si Si Si O O O O O O Si O Si Si Si O Si Si O O O Si O O O O O O O Hf O O Hf O O O Hf Hf O Hf O Hf Hf Hf Hf O Hf O O Hf O O O Hf Hf Hf O O O O O O O O O O O O Hf Hf O Hf Hf O O O Hf O O Hf O O O O O Hf O O O O O O Hf O O Hf O O O O Hf O O O Pr O Zr Zr O O O O Zr Pr Pr Zr O O O O Pr O O", "tags": "0000001010011001100101110011100000010111111100110101001010111010101111111112112222111122112121221122222111122212112212111111212121221221221122221111111111111111111111", "positions_angstrom": [[5.554, 1.892, 6.141], [6.562, 4.452, 5.632], [10.26, 9.547, 7.578], [0.335, 1.472, 8.697], [4.855, 10.169, 7.505], [3.696, 0.195, 5.164], [9.808, 4.706, 11.246], [0.95, 10.071, 5.251], [2.06, 5.427, 12.554], [6.982, 8.707, 7.606], [5.445, 3.518, 6.435], [3.859, 10.239, 14.393], [4.674, 1.397, 11.394], [2.313, 3.588, 6.068], [0.058, 5.784, 7.843], [3.388, 7.584, 9.433], [3.694, 3.847, 11.192], [0.138, 5.9, 6.229], [1.889, 1.726, 8.3], [5.575, 4.619, 13.844], [4.656, 7.613, 8.41], [2.019, 7.247, 8.643], [3.664, 9.542, 12.958], [8.103, 3.723, 9.377], [2.177, 0.62, 5.624], [10.296, 10.442, 8.906], [7.459, 4.029, 11.837], [2.751, 2.535, 13.263], [7.125, 0.675, 11.541], [8.821, 9.131, 5.547], [3.919, 3.954, 5.977], [5.776, 3.847, 8.025], [0.394, 7.495, 5.879], [2.238, 0.575, 7.233], [6.264, 9.827, 5.365], [5.671, 0.1, 11.176], [7.304, 8.705, 5.992], [4.06, 2.657, 12.266], [0.873, 6.216, 9.152], [10.167, 6.987, 12.815], [8.903, 10.517, 9.726], [6.226, 5.516, 10.03], [3.301, 9.106, 9.964], [2.764, 5.175, 11.111], [7.601, 5.665, 6.075], [6.919, 4.729, 8.829], [8.706, 0.512, 11.266], [5.14, 9.524, 12.265], [7.612, 5.646, 7.697], [3.587, 6.502, 10.615], [9.173, 5.46, 5.628], [9.208, 2.121, 11.354], [2.057, 3.175, 7.616], [10.387, 9.056, 6.035], [0.849, 9.838, 9.997], [5.102, 0.3, 6.021], [6.781, 5.527, 11.549], [5.566, 8.991, 8.371], [1.64, 5.003, 9.924], [2.328, 10.313, 10.429], [8.709, 3.585, 10.867], [7.103, 7.134, 5.538], [5.608, 5.72, 12.608], [1.957, 2.213, 5.202], [9.597, 6.328, 11.475], [1.336, 4.87, 5.718], [5.853, 9.76, 9.789], [7.99, 6.6, 11.55], [5.332, 3.125, 13.197], [10.339, 6.954, 10.172], [2.656, 1.24, 9.666], [9.39, 10.157, 12.423], [4.807, 2.822, 17.866], [1.382, 4.588, 19.373], [8.306, 7.072, 19.819], [1.237, 7.356, 21.974], [8.21, 1.732, 19.853], [9.916, 4.422, 17.762], [8.236, 5.991, 23.45], [9.987, 4.692, 23.079], [4.739, 2.107, 21.977], [4.739, 5.988, 23.446], [9.959, 5.755, 19.374], [10.017, 1.802, 17.92], [3.569, 6.059, 16.175], [9.955, 0.427, 19.4], [6.485, 9.94, 23.076], [6.489, 4.695, 23.077], [8.27, 4.484, 19.634], [6.468, 0.304, 19.408], [6.485, 8.468, 21.684], [3.6, 4.58, 17.518], [1.236, 2.106, 21.978], [1.104, 7.124, 19.872], [1.235, 8.796, 23.499], [8.235, 0.738, 23.454], [4.48, 8.404, 18.138], [1.053, 3.103, 18.041], [9.985, 9.942, 23.077], [2.988, 3.217, 21.693], [9.987, 3.218, 21.691], [8.234, 8.797, 23.496], [4.74, 3.548, 23.503], [4.695, 7.663, 16.245], [2.816, 9.636, 17.66], [4.789, 4.51, 19.762], [10.212, 4.279, 14.152], [4.733, 0.738, 23.449], [9.987, 8.467, 21.687], [2.987, 8.469, 21.687], [2.749, 1.879, 17.919], [8.236, 7.356, 21.972], [3.18, 5.546, 19.435], [0.797, 8.9, 14.76], [4.736, 7.356, 21.972], [2.988, 4.692, 23.079], [1.178, 1.862, 19.858], [1.237, 5.987, 23.447], [6.611, 1.474, 17.782], [6.596, 5.576, 19.321], [1.247, 9.798, 19.725], [4.578, 1.783, 16.162], [1.147, 8.373, 18.289], [6.41, 4.074, 17.882], [8.238, 3.549, 23.504], [-0.066, 1.072, 14.799], [9.984, 5.939, 21.491], [8.426, 8.669, 15.824], [8.237, 2.105, 21.979], [4.734, 1.802, 19.693], [1.236, 3.545, 23.506], [2.979, 0.69, 21.492], [4.827, 7.064, 19.622], [2.987, 5.941, 21.493], [9.982, 0.689, 21.494], [2.894, 0.52, 19.414], [4.736, 8.796, 23.5], [6.484, 0.69, 21.493], [9.471, 9.93, 14.474], [4.594, 9.823, 19.602], [1.234, 0.737, 23.451], [6.488, 5.94, 21.489], [6.489, 3.218, 21.69], [2.985, 9.943, 23.077], [8.216, 9.755, 19.436], [2.543, 10.356, 12.038], [8.354, 3.25, 16.158], [5.934, 10.468, 15.693], [7.008, 4.714, 14.532], [1.402, 7.363, 13.72], [8.303, 8.357, 17.853], [10.123, 9.591, 17.8], [10.078, 7.034, 17.73], [4.256, 4.919, 14.713], [1.788, 6.037, 15.211], [1.613, 4.063, 14.219], [8.756, 5.552, 15.923], [8.465, 2.645, 14.056], [8.194, 2.991, 18.12], [3.119, 8.038, 13.085], [7.724, 0.529, 14.524], [2.79, 7.015, 17.919], [7.278, 6.54, 17.572], [2.259, 0.891, 15.637], [1.601, 3.201, 16.012], [6.307, 9.297, 17.796]]}, "notes_on_the_results": {"known_limit": "Where our DFT code holds a lanthanide's 4f shell in the core, it uses pslibrary's PAW files with an added f projector. That projector was set by agreement with VASP, so a repeat in VASP isn't wholly independent. "}, "run_times": ["melt and quench of 2 cells with the learned potential PET-MAD, 64 runs (166 atoms): 2,256 to 5,454 s each on 4 vCPUs (AMD EPYC, Intel Xeon).", "r²SCAN relaxation in our DFT code, 128 runs (166 atoms): 138 to 1,035 s each on 16 vCPUs (AMD EPYC, Intel Xeon).", "HSE06 single point in our DFT code, 4 runs (166 atoms): 427 to 1,024 s each on 16 vCPUs (AMD EPYC, Intel Xeon)."]}